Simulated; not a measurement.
{"formula": "SrCaAu2In4", "space_group": "Amm2", "property": "plasma frequency and Fermi velocity", "method": {"name": "r²SCAN", "program": "The DFT code and BoltzTraP2 26.3.1", "known_error": "In our tests on 28 metals, its plasma frequencies missed the measured ones by 13% in the median and were mostly too high, most of all in the magnets Fe and FeSn, at 1.7 and 2.6 times the measured."}, "notes": ["BoltzTraP2 interpolated the bands from 460 irreducible k-points. The sums over the Fermi surface are at 300 K, without spin–orbit coupling. The plasma frequency is Drude's, unscreened. All electrons are taken to have one mean free path λ, which isn't calculated. Correlations that make electrons heavier are left out."], "values": {"plasma_frequency_eV": 4.24, "rms_fermi_velocity_1e5_m_per_s": 7.61, "resistivity_times_mean_free_path_1e-16_ohm_m2": 22.4, "lowest_plasma_frequency_eV": 3.86, "highest_plasma_frequency_eV": 4.82, "resistivity_times_mean_free_path_along_best_axis_1e-16_ohm_m2": 17.6, "resistivity_times_mean_free_path_along_worst_axis_1e-16_ohm_m2": 28.1}, "structure": {"cell": {"a": 7.638, "b": 4.653, "c": 11.053}, "sites": [["Sr", "2a", 0, 0, 0], ["Ca", "2b", 0.5, 0, 0.1494], ["Au", "2a", 0, 0, 0.2862], ["Au", "2b", 0.5, 0, 0.864], ["In", "4c", 0.2009, 0, 0.7103], ["In", "4c", 0.305, 0, 0.4362]], "relaxed_in": "r²SCAN", "starting_structure": "a calculated one from the Open Quantum Materials Database"}, "ground_state": {"method": "r²SCAN", "program": "dft", "energy_above_hull_meV_per_atom": 7, "magnetic_order": "none"}, "notes_on_the_results": {"notes": ["The plasma frequency is 4.82 eV along b, 3.98 along c and 3.86 along a, with a root mean square of 4.24. On their own k-mesh, these sums have 0.29 states per eV and atom at the Fermi level.", "The resistivity times λ is 17.6 × 10⁻¹⁶ Ω m² along b, 24.2 along c and 28.1 along a, with a harmonic mean of 22.4."]}, "run_times": {"this_property": ["r²SCAN single point with band energies (8 atoms, 240 k-points, bands at 78 k-points): 32 s on 4 vCPUs (AMD EPYC).", "r²SCAN single point with band energies, 4 runs (8 atoms, 240 k-points): from 16 s (bands at 192 k-points) to 30 s (bands at 320 k-points) on 16 vCPUs (AMD EPYC), summing to 89 s.", "BoltzTraP2, band interpolation and Boltzmann transport, 3 runs (8 atoms, 5 bands): from 8 s (78 irreducible k-points) to 13 s (460 irreducible k-points) on 4 vCPUs (AMD EPYC), summing to 31 s.", "Together these used 28 vCPU-minutes."]}}